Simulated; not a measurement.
{"series": "H in the O vacancy → the vacancy + H on a nearby anion, in a cell of charge +1, at the vacancy that O159 leaves in a stack of amorphous HfO₂ on monolayer MoS₂, and in stacks of the same bonding, by the sheet's metal", "what_changes": "the sheet's metal", "about": "These values are gathered from the members' own records, and the series may have further members that aren't given here. A pair of members is compared in the methods that have both. The methods disagree on it if two put it in opposite orders, each by more than any stated margin, and it's otherwise too close to tell if one is within that margin. Signs are counted likewise. A percentage is null where the mean size is within the margin. Agreement between methods doesn't show that they're right.", "quantities": [{"quantity": "the barrier from the start, in eV", "methods_and_checks": ["Plane-wave PAW DFT, with waves that fade out about a cutoff of 510 eV and end at 561, the one k-point (¼, ¼, ¼) and 0.01 eV of Gaussian smearing. A learned potential proposed each route, and r²SCAN and HSE06 each relaxed its ends and its elastic band, unless a member's note says otherwise. The other hybrids are single points on HSE06's path, and the other functionals on r²SCAN's. Each member has its own lowest route, so the partner atoms can differ, as well as what the series changes. A route has a start and an end. Each is this route's own local minimum, with the reactants or the products side by side, and their lowest form can lie well under it. In this stack r²SCAN has rVV10 and HSE06 has D3(BJ), and the others have no dispersion. Against 10 measured activation energies of H₂'s reaction with dangling bonds and of the H's loss, with zero-point terms, HSE06 was 0.35 eV off on average (16% of their size). That missed our marks, but beat predicting no change between like cases. The others' mean misses were: HISS 0.36 eV (17%), r²SCAN 0.39 eV (18%). At the Si and Ge of a channel, its barriers counted from H₂ in the gas were on average 0.33 eV too low (21%), and its energies to free an H atom 0.48 eV too high (18%). Some of the measured barriers count from H₂ dissolved in the oxide, which could move that first error by 0.1 eV (6%) either way. Those are all in Si, SiGe, SiC or SiO₂, and no other material's, passivant's or step's energy was checked."], "members": [{"member": "Mo: a vacancy of O, with monolayer MoS₂", "HSE06": 2.8, "HISS": 3.03, "r²SCAN": 2.76}, {"member": "W: a vacancy of O, with monolayer WS₂", "HSE06": 2.8, "HISS": 3.03, "r²SCAN": 2.75}], "agreement": {"margin": 0.05, "all methods": {"on_each_member's_sign": {"agree": 2, "disagree": 0}, "on_each_pair's_order": {"agree": 0, "disagree": 0, "too_close_to_tell": 1}}, "HISS against HSE06": {"on_each_member's_sign": {"agree": 2, "disagree": 0}, "on_each_pair's_order": {"agree": 0, "disagree": 0, "too_close_to_tell": 1}, "mean_difference": 0.23, "mean_absolute_difference_as_percent_of_the_mean_size": 8.2, "mean_absolute_difference_in_changes_between_members_as_percent_of_their_mean_size": null}, "r²SCAN against HSE06": {"on_each_member's_sign": {"agree": 2, "disagree": 0}, "on_each_pair's_order": {"agree": 0, "disagree": 0, "too_close_to_tell": 1}, "mean_difference": -0.045, "mean_absolute_difference_as_percent_of_the_mean_size": 1.6, "mean_absolute_difference_in_changes_between_members_as_percent_of_their_mean_size": null}}}, {"quantity": "the reverse barrier, in eV", "methods_and_checks": ["Plane-wave PAW DFT, with waves that fade out about a cutoff of 510 eV and end at 561, the one k-point (¼, ¼, ¼) and 0.01 eV of Gaussian smearing. A learned potential proposed each route, and r²SCAN and HSE06 each relaxed its ends and its elastic band, unless a member's note says otherwise. The other hybrids are single points on HSE06's path, and the other functionals on r²SCAN's. Each member has its own lowest route, so the partner atoms can differ, as well as what the series changes. A route has a start and an end. Each is this route's own local minimum, with the reactants or the products side by side, and their lowest form can lie well under it. In this stack r²SCAN has rVV10 and HSE06 has D3(BJ), and the others have no dispersion. Against 10 measured activation energies of H₂'s reaction with dangling bonds and of the H's loss, with zero-point terms, HSE06 was 0.35 eV off on average (16% of their size). That missed our marks, but beat predicting no change between like cases. The others' mean misses were: HISS 0.36 eV (17%), r²SCAN 0.39 eV (18%). At the Si and Ge of a channel, its barriers counted from H₂ in the gas were on average 0.33 eV too low (21%), and its energies to free an H atom 0.48 eV too high (18%). Some of the measured barriers count from H₂ dissolved in the oxide, which could move that first error by 0.1 eV (6%) either way. Those are all in Si, SiGe, SiC or SiO₂, and no other material's, passivant's or step's energy was checked."], "members": [{"member": "Mo: a vacancy of O, with monolayer MoS₂", "HSE06": 0.29, "HISS": 0.36}, {"member": "W: a vacancy of O, with monolayer WS₂", "HSE06": 0.29, "HISS": 0.36, "r²SCAN": 0.23}], "agreement": {"margin": 0.05, "all methods": {"on_each_member's_sign": {"agree": 2, "disagree": 0}, "on_each_pair's_order": {"agree": 0, "disagree": 0, "too_close_to_tell": 1}}, "HISS against HSE06": {"on_each_member's_sign": {"agree": 2, "disagree": 0}, "on_each_pair's_order": {"agree": 0, "disagree": 0, "too_close_to_tell": 1}, "mean_difference": 0.07, "mean_absolute_difference_as_percent_of_the_mean_size": 24.1, "mean_absolute_difference_in_changes_between_members_as_percent_of_their_mean_size": null}}}, {"quantity": "the reaction energy, in eV", "methods_and_checks": ["Plane-wave PAW DFT, with waves that fade out about a cutoff of 510 eV and end at 561, the one k-point (¼, ¼, ¼) and 0.01 eV of Gaussian smearing. A learned potential proposed each route, and r²SCAN and HSE06 each relaxed its ends and its elastic band, unless a member's note says otherwise. The other hybrids are single points on HSE06's path, and the other functionals on r²SCAN's. Each member has its own lowest route, so the partner atoms can differ, as well as what the series changes. A route has a start and an end. Each is this route's own local minimum, with the reactants or the products side by side, and their lowest form can lie well under it. In this stack r²SCAN has rVV10 and HSE06 has D3(BJ), and the others have no dispersion. Against 10 measured activation energies of H₂'s reaction with dangling bonds and of the H's loss, with zero-point terms, HSE06 was 0.35 eV off on average (16% of their size). That missed our marks, but beat predicting no change between like cases. The others' mean misses were: HISS 0.36 eV (17%), r²SCAN 0.39 eV (18%). At the Si and Ge of a channel, its barriers counted from H₂ in the gas were on average 0.33 eV too low (21%), and its energies to free an H atom 0.48 eV too high (18%). Some of the measured barriers count from H₂ dissolved in the oxide, which could move that first error by 0.1 eV (6%) either way. Those are all in Si, SiGe, SiC or SiO₂, and no other material's, passivant's or step's energy was checked."], "members": [{"member": "Mo: a vacancy of O, with monolayer MoS₂", "HSE06": 2.51, "HISS": 2.67}, {"member": "W: a vacancy of O, with monolayer WS₂", "HSE06": 2.51, "HISS": 2.67, "r²SCAN": 2.52}], "agreement": {"margin": 0.05, "all methods": {"on_each_member's_sign": {"agree": 2, "disagree": 0}, "on_each_pair's_order": {"agree": 0, "disagree": 0, "too_close_to_tell": 1}}, "HISS against HSE06": {"on_each_member's_sign": {"agree": 2, "disagree": 0}, "on_each_pair's_order": {"agree": 0, "disagree": 0, "too_close_to_tell": 1}, "mean_difference": 0.16, "mean_absolute_difference_as_percent_of_the_mean_size": 6.4, "mean_absolute_difference_in_changes_between_members_as_percent_of_their_mean_size": null}}}]}